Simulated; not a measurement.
{"material": "amorphous SiO₂/largely crystalline HfO₂ with an oxide layer of 75% Eu and 25% La", "family": "dipole layers between amorphous silica and largely crystalline hafnia", "design": {"dopant": "Eu", "codopant": "La", "share": 25}, "added_cations_1e14_per_cm2": {"Eu": 5.44, "La": 1.81}, "method": "Learned potentials made this structure. NEP89 quenched the two films, and PET-MAD relaxed them, and then, with every mass set to 25 u, melted the middle of the stack at 5000 K, held it at 3200 K for 4.5 ps, cooled it to 1400 K in 9 ps and then to 100 K, and relaxed it. r²SCAN in VASP at 420 eV (PAW, Γ point, dipole correction) then relaxed it for up to 12 steps, towards 0.12 eV/Å. Atoms tagged 0 stayed where the potentials put them, and those tagged 2 moved as one body. A threshold shift is the vacuum step of a blank, which is the same stack with a layer of HfO₂, less this stack's. The learned potential is poor for open 4f shells, so it melted Y in place of Eu, and only the DFT relaxation tells the two apart. There Eu is trivalent, with its 4f electrons held in the core, so their levels are left out of the gap. Our DFT code has no PAW file of Eu, Gd or Yb with 4f in the core, so VASP calculated these cells. The undoped ones are our DFT code's.", "check_against_measurements": "This method missed its check: for six elements, differences between mean shifts were 0.32 V off, where 0.25 was allowed and predicting no change gives 0.44. That supports a large change's direction, and not its size. The other quantities are unchecked. No measured shift was compared for Eu.", "limits": "There is no silicon channel, gate metal or fixed charge, and the layer was put at the interface by hand. The potentials have no explicit long-range electrostatics. PET-MAD's energies favour large dipoles more than r²SCAN's do, so it probably exaggerates differences between layers. The slab's free faces can set its gap. The melt's height is fixed by an assumed volume for each oxide, which the added thickness mostly repeats.", "note": "This is one small glass. Its step scatters from glass to glass by 0.6 to 1.2 V, depending on the layer, so only the mean of many is a prediction. A state's shares are of its weight inside VASP's PAW spheres, and another division would give other shares.", "zero_of_the_shifts": "The blank only adds HfO₂ to HfO₂, which should shift nothing, yet its vacuum step lies 0.26 ± 0.05 V from that of the stack with no layer, for an unknown cause. So the zero of these shifts is unsure by about that much, and those from the blank were mostly more negative than the measured ones.", "threshold_shift_of_all_cells_V": {"mean": -0.453, "standard_error": 0.068, "cells": 128, "mean_from_the_stack_with_no_layer": -0.188}, "r2SCAN": {"vacuum_step_hafnia_less_silica_eV": -0.736, "slab_gap_eV": 4.427, "highest_filled_state_shares": {"O": 0.95, "Si": 0.0, "Hf": 0.05, "Eu": 0.0, "La": 0.0}, "lowest_empty_state_shares": {"O": 0.15, "Si": 0.0, "Hf": 0.83, "Eu": 0.01, "La": 0.02}, "threshold_shift_V": -0.53, "largest_force_left_eV_per_angstrom": 0.612, "dopants": {"Eu": {"effective_coordination_number": 5.72, "oxygen_bond_angstrom": 2.334, "share_of_its_oxygens_on_Si": 0.54, "share_of_its_oxygens_on_Hf": 0.54}, "La": {"effective_coordination_number": 5.78, "oxygen_bond_angstrom": 2.482, "share_of_its_oxygens_on_Si": 0.29, "share_of_its_oxygens_on_Hf": 0.79}}, "Si_O_Si_bridges": 39, "oxygens_on_one_Si": 18, "O_O_bonds": 0}, "structure_from_the_learned_potentials": {"cell_angstrom": [10.5, 10.5, 29.0], "elements": "O O Si O O O O O O Si Si O Si Si Si O O O Si O O O Si O O O Si Si O O Si O O O Si O Si O O Si O O O O O Si O Si O Si Si O O Si Si Si O O O O O Si O O O O Si Si O O O O Hf O O Hf Hf O O Hf O O O Hf O O O O O O O O O Hf O O O Hf Hf O O Hf O Hf O O Hf O Hf O Hf O O O Hf O Hf Hf O O O O O Hf Hf O Hf Hf Hf Hf O O O O O O Hf O O O O Hf O O Eu O O Eu La O O Eu O O O O Eu O O O Eu La Eu O", "tags": "01111011100000101111101111100001011011100010001001100011011011101101010121122121111122211211222211222111122221212111122222112112111111221122222211111111111111111111", "positions_angstrom": [[4.499, 5.243, 7.851], [2.056, 2.846, 9.56], [9.976, 3.738, 10.867], [8.963, 2.196, 20.14], [3.309, 7.982, 11.689], [5.368, 9.921, 7.68], [8.481, 3.667, 13.915], [8.001, 9.838, 10.915], [0.565, 0.037, 13.125], [0.792, 3.009, 8.501], [7.914, 2.068, 6.227], [8.447, 5.785, 8.36], [2.76, 0.124, 5.486], [0.438, 2.083, 5.716], [7.84, 5.715, 9.876], [2.792, 8.955, 5.073], [3.656, 1.726, 13.949], [6.294, 5.187, 9.83], [2.384, 3.959, 10.724], [5.282, 3.803, 13.356], [7.692, 8.146, 12.951], [0.823, 3.657, 5.332], [4.251, 8.515, 10.509], [10.024, 8.423, 11.81], [7.969, 7.22, 10.478], [9.93, 2.569, 11.937], [3.824, 0.635, 17.053], [3.788, 9.513, 7.874], [1.086, 4.467, 7.782], [6.609, 2.054, 5.222], [2.963, 7.455, 5.904], [4.795, 7.237, 9.687], [4.731, 3.863, 5.596], [6.169, 0.963, 9.694], [4.779, 5.639, 9.402], [4.02, 1.155, 5.068], [3.761, 3.302, 13.543], [3.942, 9.247, 13.962], [5.448, 9.379, 11.196], [8.201, 5.135, 6.903], [9.337, 1.757, 5.474], [6.716, 5.608, 6.334], [9.687, 1.27, 15.24], [8.079, 3.522, 6.931], [2.84, 0.066, 7.106], [6.01, 0.874, 8.096], [8.71, 4.763, 10.858], [5.057, 2.26, 5.754], [9.622, 5.495, 6.133], [0.277, 8.965, 13.161], [6.53, 0.075, 10.996], [3.342, 8.028, 7.381], [1.396, 0.926, 5.026], [5.08, 5.308, 6.321], [3.23, 8.0, 13.312], [9.517, 4.021, 15.123], [7.493, 1.018, 7.417], [6.845, 1.912, 15.107], [3.06, 4.13, 14.755], [1.676, 6.366, 5.921], [3.569, 4.962, 10.249], [8.171, 8.737, 14.407], [9.949, 3.065, 9.371], [4.261, 6.503, 5.523], [3.495, 9.505, 9.475], [2.862, 3.388, 12.168], [0.707, 5.04, 6.27], [8.42, 8.361, 11.503], [0.707, 1.94, 7.298], [6.576, 0.994, 12.312], [5.08, 1.998, 7.367], [9.8, 8.636, 14.425], [9.005, 4.695, 22.435], [5.626, 10.171, 20.117], [7.298, 7.721, 18.177], [3.753, 2.108, 23.54], [7.253, 2.109, 23.542], [3.66, 10.097, 18.352], [5.502, 6.057, 23.915], [0.258, 6.188, 19.85], [1.992, 10.298, 20.398], [7.663, 10.257, 14.508], [0.896, 4.617, 11.033], [8.973, 3.625, 18.679], [0.249, 8.831, 22.159], [9.006, 3.253, 23.964], [3.753, 8.831, 22.156], [7.415, 5.14, 18.175], [8.66, 3.496, 16.42], [3.757, 6.109, 21.957], [5.438, 2.204, 19.958], [4.308, 7.633, 17.547], [7.247, 8.83, 22.157], [8.998, 9.943, 22.442], [7.251, 6.111, 21.957], [8.999, 0.809, 23.914], [1.891, 4.985, 20.272], [0.282, 0.995, 19.769], [5.501, 9.947, 22.445], [7.258, 3.58, 22.149], [2.002, 3.25, 23.958], [8.251, 6.461, 16.63], [7.574, 10.363, 18.016], [6.583, 3.92, 14.817], [8.926, 4.912, 20.326], [0.254, 6.111, 21.955], [5.506, 4.697, 22.433], [5.502, 0.812, 23.921], [0.25, 7.354, 23.545], [8.923, 10.186, 20.313], [3.752, 7.355, 23.545], [7.282, 2.393, 18.161], [8.997, 8.499, 23.969], [5.676, 4.919, 20.18], [8.134, 1.311, 16.443], [10.391, 2.263, 18.084], [7.224, 6.36, 19.874], [0.252, 2.108, 23.539], [2.001, 6.055, 23.911], [3.756, 3.579, 22.147], [2.001, 0.808, 23.912], [0.249, 0.86, 21.956], [5.549, 7.582, 19.932], [7.237, 1.083, 19.856], [7.248, 7.355, 23.546], [1.707, 7.447, 19.274], [9.019, 8.93, 18.65], [2.001, 9.942, 22.44], [5.589, 8.908, 18.407], [5.518, 3.643, 18.474], [5.168, 0.037, 16.407], [0.159, 10.055, 18.315], [2.003, 2.199, 19.673], [10.436, 4.999, 18.233], [3.759, 0.86, 21.958], [2.001, 8.498, 23.968], [3.607, 1.02, 19.898], [9.071, 7.45, 20.03], [7.249, 0.861, 21.958], [0.254, 3.58, 22.145], [5.498, 8.502, 23.974], [2.005, 4.694, 22.433], [9.002, 6.057, 23.913], [5.504, 3.255, 23.96], [3.668, 6.394, 19.728], [5.435, 3.846, 16.433], [1.552, 8.002, 13.545], [1.39, 1.454, 14.569], [1.854, 3.691, 17.867], [2.102, 6.236, 16.377], [0.553, 3.561, 14.93], [1.48, 5.679, 14.496], [3.572, 6.6, 14.014], [3.893, 4.859, 18.172], [9.874, 7.626, 17.352], [6.718, 5.792, 15.429], [5.372, 0.302, 14.182], [7.593, 8.08, 15.712], [3.964, 2.056, 17.865], [2.421, 0.547, 16.252], [4.348, 5.894, 16.103], [1.723, 8.47, 17.28], [8.641, 1.468, 13.206], [9.654, 5.645, 15.284]]}, "structure_after_r2SCAN": {"cell_angstrom": [10.5, 10.5, 29.0], "elements": "O O Si O O O O O O Si Si O Si Si Si O O O Si O O O Si O O O Si Si O O Si O O O Si O Si O O Si O O O O O Si O Si O Si Si O O Si Si Si O O O O O Si O O O O Si Si O O O O Hf O O Hf Hf O O Hf O O O Hf O O O O O O O O O Hf O O O Hf Hf O O Hf O Hf O O Hf O Hf O Hf O O O Hf O Hf Hf O O O O O Hf Hf O Hf Hf Hf Hf O O O O O O Hf O O O O Hf O O Eu O O Eu La O O Eu O O O O Eu O O O Eu La Eu O", "tags": "01111011100000101111101111100001011011100010001001100011011011101101010121122121111122211211222211222111122221212111122222112112111111221122222211111111111111111111", "positions_angstrom": [[4.499, 5.243, 7.851], [2.122, 2.831, 9.424], [10.028, 3.833, 10.955], [8.024, 2.564, 20.254], [3.104, 8.041, 11.698], [5.368, 9.921, 7.68], [7.866, 3.917, 14.049], [7.735, 9.941, 11.075], [-0.024, 0.311, 13.105], [0.792, 3.009, 8.501], [7.914, 2.068, 6.227], [8.447, 5.785, 8.36], [2.76, 0.124, 5.486], [0.438, 2.083, 5.716], [7.841, 5.791, 9.865], [2.792, 8.955, 5.073], [3.274, 1.676, 14.023], [6.307, 5.231, 9.822], [2.438, 3.897, 10.61], [4.766, 3.883, 13.573], [7.524, 7.983, 12.925], [0.823, 3.657, 5.332], [4.104, 8.52, 10.543], [9.808, 8.536, 11.827], [7.868, 7.331, 10.385], [9.869, 2.918, 12.267], [2.962, 0.858, 17.098], [3.788, 9.513, 7.874], [1.086, 4.467, 7.782], [6.609, 2.054, 5.222], [2.963, 7.455, 5.904], [4.722, 7.248, 9.752], [4.731, 3.863, 5.596], [6.068, 0.994, 9.687], [4.781, 5.662, 9.407], [4.02, 1.155, 5.068], [3.328, 3.188, 13.433], [3.894, 8.953, 14.133], [5.239, 9.436, 11.257], [8.201, 5.135, 6.903], [9.337, 1.757, 5.474], [6.716, 5.608, 6.334], [9.132, 1.514, 15.355], [8.079, 3.522, 6.931], [2.84, 0.066, 7.106], [6.01, 0.874, 8.096], [8.798, 4.908, 10.836], [5.057, 2.26, 5.754], [9.622, 5.495, 6.133], [-0.052, 9.217, 13.173], [6.26, 0.179, 11.084], [3.342, 8.028, 7.381], [1.396, 0.926, 5.026], [5.08, 5.308, 6.321], [2.925, 8.015, 13.313], [8.797, 4.386, 15.295], [7.493, 1.018, 7.417], [6.386, 2.007, 15.385], [2.098, 3.929, 14.234], [1.676, 6.366, 5.921], [3.612, 4.944, 10.253], [7.858, 8.812, 14.304], [10.03, 3.014, 9.518], [4.261, 6.503, 5.523], [3.416, 9.5, 9.451], [2.888, 3.036, 11.87], [0.707, 5.04, 6.27], [8.204, 8.427, 11.509], [0.707, 1.94, 7.298], [6.125, 1.212, 12.297], [5.08, 1.998, 7.367], [9.511, 8.756, 14.462], [8.007, 5.076, 22.47], [4.692, 10.552, 20.102], [6.355, 8.161, 18.138], [2.756, 2.489, 23.575], [6.256, 2.49, 23.577], [2.655, 10.396, 18.433], [4.505, 6.438, 23.95], [-0.722, 6.592, 19.881], [0.978, 10.67, 20.44], [7.333, 10.295, 14.089], [0.996, 4.624, 10.991], [7.981, 4.044, 18.851], [-0.748, 9.212, 22.194], [8.008, 3.634, 23.999], [2.755, 9.212, 22.191], [6.553, 5.576, 18.262], [7.817, 3.926, 16.547], [2.76, 6.49, 21.992], [4.413, 2.541, 20.038], [3.38, 7.97, 17.618], [6.25, 9.21, 22.192], [8.0, 10.324, 22.477], [6.254, 6.492, 21.992], [8.001, 1.19, 23.949], [0.875, 5.375, 20.318], [-0.692, 1.328, 19.839], [4.503, 10.328, 22.48], [6.26, 3.962, 22.183], [1.005, 3.631, 23.993], [7.489, 6.717, 16.697], [6.815, 10.839, 18.077], [5.947, 4.004, 15.11], [7.968, 5.317, 20.412], [-0.744, 6.492, 21.99], [4.508, 5.078, 22.468], [4.504, 1.193, 23.956], [-0.748, 7.735, 23.58], [7.978, 10.534, 20.371], [2.754, 7.736, 23.58], [6.346, 2.85, 18.345], [8.0, 8.88, 24.004], [4.739, 5.27, 20.205], [7.828, 1.709, 16.775], [9.27, 2.555, 18.118], [6.25, 6.776, 19.929], [-0.746, 2.488, 23.574], [1.003, 6.436, 23.946], [2.758, 3.96, 22.182], [1.004, 1.189, 23.947], [-0.748, 1.241, 21.99], [4.629, 7.967, 19.988], [6.285, 1.464, 19.912], [6.25, 7.736, 23.581], [0.716, 7.815, 19.249], [8.072, 9.284, 18.72], [1.003, 10.323, 22.475], [4.641, 9.283, 18.429], [4.539, 3.928, 18.575], [4.357, 0.181, 16.624], [-0.845, 10.452, 18.29], [1.001, 2.525, 19.621], [9.49, 5.31, 18.321], [2.762, 1.241, 21.992], [1.004, 8.879, 24.002], [2.604, 1.355, 19.913], [8.062, 7.832, 20.122], [6.251, 1.242, 21.993], [-0.744, 3.961, 22.18], [4.501, 8.883, 24.009], [1.008, 5.075, 22.468], [8.004, 6.438, 23.948], [4.506, 3.636, 23.995], [2.698, 6.773, 19.739], [4.584, 4.099, 16.521], [1.303, 8.387, 13.534], [0.827, 1.89, 14.459], [0.905, 4.083, 17.854], [1.35, 6.445, 16.255], [-0.163, 3.896, 15.395], [0.802, 5.827, 14.305], [2.952, 6.521, 13.932], [2.961, 5.161, 18.191], [9.03, 7.869, 17.611], [6.028, 5.976, 15.531], [5.052, 0.317, 14.365], [7.15, 8.345, 15.638], [3.038, 2.312, 17.876], [1.654, 0.706, 16.168], [3.687, 6.275, 16.151], [0.741, 8.742, 17.2], [8.192, 1.725, 13.251], [8.911, 6.01, 15.352]]}, "run_times": ["melt and quench of 2 cells with the learned potential PET-MAD, 64 runs (164 atoms): 1,841 to 7,386 s each on 4 vCPUs (AMD EPYC, Intel Xeon).", "r²SCAN relaxation in VASP, 128 runs (164 atoms): 1,684 to 7,032 s each on 16 vCPUs (AMD EPYC, Intel Xeon).", "HSE06 single point in VASP, 4 runs (164 atoms): 1,469 to 5,395 s each on 16 vCPUs (AMD EPYC, Intel Xeon)."]}